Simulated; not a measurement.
{"formula": "Y6PtTe5", "space_group": "C2/m", "property": "optical response and colour of a metal", "method": {"name": "r²SCAN+rVV10", "program": "dft", "known_error": "In our tests on 21 metals, its reflectance near 633 nm missed the measured one by 4 percentage points in the median, but by 19 to 28 in copper, TiN and AuAl₂, and in an earlier test by 38 in VN."}, "notes": ["The spectrum is that of independent particles, without local fields or spin–orbit coupling. The free electrons' damping isn't calculated, but taken as 0.1 eV. The transitions between bands are smeared by 0.1 eV, and their lifetimes, which would smooth peaks and dips, are left out.", "A reflectance is a flat surface's at normal incidence, and the colour is that of its mirror reflection in daylight. They and ε are means over polarisations. The film is free-standing and has that mean ε, and the sunlight is AM1.5G. The sphere is far smaller than the wavelength, and a value for a range is a mean over photon energy. The dip is the lowest clear local minimum from 390 to 750 nm, and its place is only rough."], "caution": "Some of these results are doubtful; see the notes after them.", "values": {"unscreened_plasma_energy_of_free_electrons_eV": null, "polarisation_of_plasmon_and_onset": "none, as they are those of the mean ε", "lowest_plasmon_eV": null, "interband_onset_eV": null, "reflectance_percent": {"450 nm": 27, "550 nm": 26, "633 nm": 28, "650 nm": 29}, "permittivity_at_633_nm": {"ε1": 3.9, "ε2": 6.3}, "dip_in_reflectance": {"wavelength_nm": 490, "reflectance_percent": 25}, "interband_ε2": {"0.5 eV": 24, "0.75 eV": 18, "1 eV": 16, "1.25 eV": 13, "1.5 eV": 11, "2 eV": 6.1, "3 eV": 6.0, "5 eV": 9.7}, "colour_CIELAB": {"L*": 58, "a*": 3, "b*": -1, "C*": 3}, "sunlight_absorbed_by_an_opaque_piece_percent": 65, "daylight_through_a_10_nm_film_percent": 57, "width_of_hyperbolic_range_eV": 0.0, "absorption_of_a_small_sphere_in_water_um2_per_um3": {"400 to 700 nm": 12, "700 to 1350 nm": 8.9}, "mean_interband_ε2_from_800_to_2500_nm": 16}, "structure": {"cell": {"a": 7.55, "b": 13.033, "c": 7.505, "beta": 109.45}, "sites": [["Y", "4i", 0.2199, 0, 0.766], ["Y", "8j", 0.2233, 0.1495, 0.2252], ["Pt", "2a", 0, 0, 0], ["Te", "2d", 0, 0.5, 0.5], ["Te", "4g", 0, 0.3355, 0], ["Te", "4h", 0, 0.1801, 0.5]], "relaxed_in": "r²SCAN+rVV10", "starting_structure": "a calculated one from the Alexandria database"}, "ground_state": {"method": "r²SCAN+rVV10", "program": "dft", "energy_above_hull_meV_per_atom": 0, "magnetic_order": "none"}, "notes_on_the_results": {"notes": ["In this method it is a semimetal, whose few free carriers depend on how the Fermi level is smeared. Their plasma energy comes out about 1.3 eV (1.3 at 4° from a, 1.3 along b and 1.2 nearly perpendicular to the ab plane), which is too rough to count as a value, and the plasmon gets none either.", "Up to 8 eV, the mean ε₂ of the transitions between bands has a local peak of 11 at 4.3 eV. It is already over 1 at 0.3 eV, the lowest energy that is looked at, so no onset is given.", "At 633 nm, depending on the polarisation, the reflectance runs from 26 to 32%, a contrast of 7 points by the unrounded values.", "Between 0.5 and 5 eV, a small sphere of it in water absorbs with its most prominent peak at 1.84 eV, where its cross-section for each volume is 14 μm² per μm³ and ε is 2.4 + 6.3i for the polarisation that absorbs most. By 5 eV that cross-section has risen further, to 39. The sphere's plasmon needs ε₁ near −3.5 and a small ε₂.", "From 5.67 eV to 5.79 eV, ε₁ is negative for one polarisation and positive for another, and that is the widest of several such stretches. But to count as hyperbolic it has to be larger in size than ε₂ in both, and no such range is 0.05 eV wide. Within that stretch it comes nearest at 5.71 eV, where ε is −0.25 + 9.9i at 48° from a and 0.23 + 9.7i along b."]}, "run_times": {"this_property": ["r²SCAN+rVV10 single point with independent-particle optics (12 atoms, 192 k-points, 48-point k-mesh for the optics, 213 bands, k·p interpolation between the k-points): 54 s on 16 vCPUs (AMD EPYC)."]}}